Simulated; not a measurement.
{"formula": "Y2FeIr4B4", "space_group": "Fmmm", "property": "Mössbauer parameters", "of": {"nucleus": "193Ir"}, "method": {"name": "r²SCAN", "program": "dft", "known_error": "These runs use's own PAW data, which differ from the ground state's."}, "notes": ["Spin–orbit coupling is left out, which can move the gradients at and beside Ir. In our tests it moved some heavy elements' by next to nothing, and Bi's in Bi₂Se₃ by over half.", "The remaining notes are on the crystal's structure and ground state.", "r²SCAN puts the magnetic metals Cr, Fe and Co too low in energy beside many of their compounds, so one that has been made can seem unstable, most of all where that element is among its competing phases."], "values": {"sites": {"Ir1": {"isomer_shift_mm_per_s": -0.09, "quadrupole_splitting_mm_per_s": -1.8, "Vzz_1e21_V_per_m2": -11.4, "asymmetry": 0.41, "Vzz_axis": "at 41° to its shortest bond (to B)"}, "Ir2": {"isomer_shift_mm_per_s": 0.81, "quadrupole_splitting_mm_per_s": 4.14, "Vzz_1e21_V_per_m2": 25.5, "asymmetry": 0.57, "Vzz_axis": "along b"}}, "mean_isomer_shift_mm_per_s": 0.36}, "structure": {"cell": {"a": 5.441, "b": 9.385, "c": 11.331}, "sites": [["Y", "8i", 0, 0, 0.3627], ["Fe", "4a", 0, 0, 0], ["Ir", "8e", 0.25, 0.25, 0], ["Ir", "8f", 0.25, 0.25, 0.25], ["B", "16m", 0, 0.1478, 0.1298]], "relaxed_in": "r²SCAN", "starting_structure": "a calculated one from the Open Quantum Materials Database"}, "ground_state": {"method": "r²SCAN", "program": "dft", "energy_above_hull_meV_per_atom": 54, "magnetic_order": "none"}, "notes_on_the_results": {"notes": ["The parameters are for atoms at rest. Velocities are for the γ ray of 73 keV. The splitting has the sign of eQVzz, for the ground level's tabulated quadrupole moment Q of +751 mb (Stone, IAEA, INDC(NDS)-0833, 2021). A site's number counts its element's sites in the structure's order.", "By Löwdin's projections in the DFT code, Ir1's d orbitals hold 7.86 electrons, and dxy + dx²−y² − (dxz + dyz)/2 − dz² is +0.21, with z along the axis of Vzz; Ir2's d orbitals hold 7.86 electrons, and dxy + dx²−y² − (dxz + dyz)/2 − dz² is −0.29, with z along the axis of Vzz. These counts move charge from anions to cations, so they compare only between sites with like neighbours, and to about 0.03 electron. A positive imbalance makes Vzz more positive, but uneven p orbitals, which aren't counted, often outweigh it.", "The isomer shift is against Ir metal, from the density at the nucleus by a straight line that is fitted to the measured shifts of 7 sites. So few sites make the known error itself unsure, and five of them are complex ions, which we calculated in salts of our own choice."]}, "run_times": {"this_property": ["r²SCAN single point with electric field gradients (11 atoms, 1,372 k-points): 66 s on 4 vCPUs (Intel Xeon).", "r²SCAN single point with electric field gradients on a coarser k-mesh as a check (11 atoms, 9×9×9 k-mesh): 45 s on 4 vCPUs (Intel Xeon).", "r²SCAN single point (11 atoms, 9×9×9 k-mesh): 13 s on 16 vCPUs (AMD EPYC).", "Together these used 11 vCPU-minutes."]}}